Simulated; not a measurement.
{"formula": "Cu4ZnSi", "space_group": "Cmcm", "property": "relaxed structure and formation energy", "method": {"name": "r²SCAN", "program": "dft", "known_error": "On alloys and other crystals with few anions or none in our tests, it missed measured formation enthalpies by 0.05 eV per atom and volumes by 1.5% on average. Its competing phases and elements may have used any of our builds. Put on one zero, their energies agreed within 0.13 meV per atom in nine of ten, but about one magnetic run in fifty ended in another state."}, "notes": ["A learned potential took the relaxation's first steps, and DFT finished it. No distortion of lower symmetry was looked for, except any that an order of spins or orbitals brings, so the crystal may be unstable against one.", "The hull is built from a list of measured and predicted phases of these elements, in the same method. Most of those were relaxed by a learned potential and then loosely by DFT, which in a few left the potential's cell as it was.", "In our tests the cohesive energies of 22 transition metals missed by 0.4 eV per atom on average, and a compound carries its elements' errors in proportion.", "The states at the Fermi level are averaged over about 0.1 eV.", "A label such as Cu1 counts that element's sites, in the structure's order.", "The formation energy is relative to fcc Cu, hcp Zn and diamond Si.", "Our list of phases has no other structure of this formula, so none was compared."], "structure": {"cell": {"a": 3.614, "b": 17.184, "c": 4.929}, "sites": [["Cu", "4a", 0, 0, 0], ["Cu", "4c", 0, 0.4258, 0.25], ["Cu", "8f", 0, 0.1469, 0.0018], ["Zn", "4c", 0, 0.273, 0.25], ["Si", "4c", 0, 0.5789, 0.25]], "relaxed_in": "r²SCAN", "before_relaxation": {"source": "a calculated one from the Alexandria database", "space_group": "Cmcm", "cell": {"a": 3.479, "b": 17.769, "c": 5.119}, "sites": [["Cu", "4a", 0, 0, 0], ["Cu", "4c", 0, 0.4252, 0.25], ["Cu", "8f", 0, 0.1476, 0.0034], ["Zn", "4c", 0, 0.2704, 0.25], ["Si", "4c", 0, 0.5782, 0.25]]}}, "values": {"formation_energy_eV_per_atom": 0.008, "energy_above_hull_meV_per_atom": 99, "cohesive_energy_eV_per_atom": 3.61, "band_gap_eV": 0.0, "states_at_fermi_level_per_eV_per_atom": 0.32, "unenhanced_sommerfeld_coefficient_mJ_per_K2_per_mol_of_atoms": 0.75, "density_g_per_cm3": 7.55, "volume_Å3_per_atom": 12.75, "magnetic_order": "none", "dimensions_of_bonding": 3, "is_polar": false, "nearest_neighbours_Å": {"Cu–Cu": 2.45, "Cu–Si": 2.47, "Cu–Zn": 2.49}, "neighbours": {"Cu1": "8 Cu (2 at 2.46, 2 at 2.52 and 4 at 2.53 Å) and 4 Si at 2.57 Å [cuboctahedron]", "Cu2": "3 Si (2 at 2.47 and 1 at 2.63 Å), 8 Cu (4 at 2.52 and 4 at 2.53 Å) and 1 Zn at 2.63 Å [cuboctahedron]", "Cu3": "5 Cu (1 at 2.45, 1 at 2.48 and 3 at 2.52 Å), 2 Si at 2.48 Å and 3 Zn (1 at 2.49 and 2 at 2.59 Å)", "Zn": "7 Cu (2 at 2.49, 4 at 2.59 and 1 at 2.63 Å) and 4 Zn at 3.16 Å", "Si": "11 Cu at 2.47 to 2.63 Å"}, "shortest_distances_of_other_pairs_Å": {"Zn–Si": 3.54, "Si–Si": 3.61}, "lowest_mixture_of_other_formulas": [{"formula": "Cu4Si", "space_group": "P2_13", "share_of_atoms": 0.703, "formation_energy_eV_per_atom": -0.081, "structure_is_from": "our own calculations"}, {"formula": "Cu5Zn8", "space_group": "I-43m", "share_of_atoms": 0.271, "formation_energy_eV_per_atom": -0.126, "structure_is_from": "the Materials Project"}, {"formula": "Si", "share_of_atoms": 0.026}], "energy_above_that_mixture_meV_per_atom": 99}, "notes_on_the_results": {"notes": ["No lower state came from starting with parallel spins."]}, "run_times": {"relaxation_and_ground_state": ["The learned potential PET-MAD, first guess at the structure, which DFT may not use (12 atoms): 20 s on 4 vCPUs (AMD EPYC).", "r²SCAN single point, 5 runs (12 atoms): from 13 s (60 k-points, spin-polarised) to 70 s (560 k-points) on 4 vCPUs (Intel Xeon), summing to 2.7 min.", "r²SCAN relaxation, 2 runs (12 atoms): 12 s (288 k-points, 9 steps) and 25 s (560 k-points, 5 steps) on 16 vCPUs (Intel Xeon).", "r²SCAN single point with band energies (12 atoms, 336 k-points, bands at 264 k-points): 14 s on 16 vCPUs (Intel Xeon).", "Together these used 26 vCPU-minutes."]}}